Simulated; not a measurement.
{"subject": "Diffusion of Fe as an interstitial, at charge +1, along the Σ3 (111)[1-10] symmetric tilt boundary of Si (diamond)", "series": ["Interstitials diffusing along the Σ3 (111)[1-10] symmetric tilt boundary of Si (diamond), in which the moving element or its charge changes", "Diffusion of Fe as an interstitial, at charge +1, along grain boundaries of Si (diamond), in which the boundary changes"], "method": "Plane-wave PAW r²SCAN, at a cutoff of 510 eV, with no spin–orbit coupling, zero-point energy, tunnelling or entropy. The periodic cell has 180 sites and one defect, 11.5 Å from its images. Its size is fixed, as are the atoms at its second boundary, 15.7 Å away. The perfect crystal's cell has 216 sites, and meshes that are about as dense. A learned potential proposed the defect's forms and the hops between them, some of several atoms at once, within about 4.5 Å of the boundary. An optimiser of ours then relaxed on r²SCAN's forces the forms that might be lowest, and the forms and saddles of the lowest routes, aiming at 0.03 eV/Å, on 4 k-points and with a Gaussian smearing of 0.01 eV. Hops in which atoms pass from site to site in a ring round the cell were left out. Each relaxed hop was traced from end to end, in steps that move no atom by more than about 0.7 Å, so a short one may have no points but its ends and its top. No frequencies were calculated. Each energy is a single point on 4 k-points, with a search for lower electronic states, extrapolated from a smearing of 0.01 eV. In the hybrids that search is the program's lighter one. The other methods are such single points on r²SCAN's deciding structures, on 4 k-points, scaled to their own volume of Si: HSE06 (390 eV, lengths × 0.999), DD-PBE0 (390 eV, lengths × 1.0024) and PBEsol (390 eV, lengths × 0.9978). Lengths, charges and moments are r²SCAN's. DD-PBE0 is a dielectric-dependent hybrid, whose share of exact exchange, 0.085, is one over r²SCAN's electronic permittivity of the host. The cell's charge is fixed, on a uniform background, with no correction for its images. Levels are means over the k-points, counted from the perfect crystal's valence edge. One with little share near the defect is the host's. The cell's charge bends the bands, and so shifts them by tenths of an eV or more. A route is a chain of hops that carries Fe on without end, at least partly along the named direction, and its migration barrier is its highest point over that defect's lowest form. Each migration barrier counts from the lowest state in its own cell, so where the boundary binds the mover it can have a higher one than the crystal and still carry more.", "known_errors": "In random cases with a gap, a second search, twice as hard and on another potential, changed the easiest direction's value by 0.14 eV on average (10% of the mean value), and by over 0.1 eV in 2 of 12, and the other direction's by 0.05 eV on average (3% of the mean value), and by over 0.1 eV in 1 of 10. In tests, mostly of metals' grain boundaries, a new search in a cell of about twice the area changed the easiest direction's value by 0.15 eV on average (8% of the mean value), and by over 0.1 eV in 7 of 12, and the other direction's by 0.13 eV on average (6% of the mean value), and by over 0.1 eV in 3 of 11. One ordered boundary or interface at 0 K isn't a real one, which is more disordered and has many routes.", "lab_check": "Too few measurements could be compared to pass or fail our migration barriers in semiconductors. The mean error of r²SCAN was 1.39 eV for 5 activation energies of guests in polycrystalline Si, two of them of one guest (51% of their size, with 4 of ours too low). A dopant's measured one includes the cost of forming the defect that carries it, which a migration barrier doesn't. Counted instead from the dopant on its site, as we did only afterwards, As's two values are 30 and 33% too low.", "clean_boundary": {"method": "r²SCAN", "crystal": "diamond", "sigma": 3, "disorientation_deg": 60.0, "energy_J_m2": 0.018, "excess_volume_A": 0.02, "roomiest_hole_radius_A": 2.52, "roomiest_hole_radius_in_the_bulk_A": 2.36, "repeat_in_coincidence_cells": 1, "found_by": "A search of 1,403 trials on interatomic potentials, ranked by the learned PET-MAD, varied the grains' slide, the boundary's number of atoms and its repeat, at the crystal's composition. r²SCAN relaxed the lowest candidates, and this is the lowest of those that ended soundly, or the simplest that ties with it."}, "gap_of_the_perfect_crystal_eV": {"r²SCAN": 0.77, "HSE06": 1.14, "DD-PBE0": 0.99, "PBEsol": 0.47}, "in_the_perfect_crystal": [{"defect": "Fe as an interstitial", "searched": {"PET-MAD": {"starts": 51, "forms": 3, "paths": 12}, "r²SCAN": {"forms": 4, "paths": 3}}, "forms": [{"form": "A", "Fe": {"neighbours_A": {"Si": [2.41, 2.41, 2.42, 2.44, 2.68, 2.68, 2.7, 2.79, 2.8, 2.8]}, "next_atom_beyond_those_A": 4.48, "Voronoi_volume_A3": 15.1, "Bader_charge_e": 0.4, "moment_muB": 2.46}, "levels": {"r²SCAN": {"highest_filled": {"eV": -0.13, "share_near_the_defect": 0.2}, "lowest_empty": {"eV": 0.42, "share_near_the_defect": 0.68}, "cell_moment_muB": 3.0}, "HSE06": {"highest_filled": {"eV": -0.15, "share_near_the_defect": 0.1}, "lowest_empty": {"eV": 1.16, "share_near_the_defect": 0.41}, "cell_moment_muB": 3.0}}, "over_the_lowest_form_eV": {"r²SCAN": 0.0}}, {"form": "B", "Fe": {"neighbours_A": {"Si": [2.35, 2.35, 2.35, 2.35, 2.35, 2.35]}, "next_atom_beyond_those_A": 3.54, "Voronoi_volume_A3": 15.8, "Bader_charge_e": 0.19, "moment_muB": 2.3}, "levels": {"r²SCAN": {"highest_filled": {"eV": -0.13, "share_near_the_defect": 0.08}, "lowest_empty": {"eV": 0.6, "share_near_the_defect": 0.61}, "cell_moment_muB": 3.0}}, "over_the_lowest_form_eV": {"r²SCAN": 0.38}}], "main_hops": [{"hop": 1, "between_forms": ["B", "B"], "atoms_that_move_A": [["Fe", 1.92]], "Fe_at_the_top": {"neighbours_A": {"Si": [2.27, 2.36, 2.38, 2.39, 2.42, 2.49]}, "next_atom_beyond_those_A": 3.08, "Voronoi_volume_A3": 15.7, "Bader_charge_e": 0.25, "moment_muB": 2.38}, "levels": {"r²SCAN": {"highest_filled": {"eV": -0.11, "share_near_the_defect": 0.27}, "lowest_empty": {"eV": 0.54, "share_near_the_defect": 0.64}, "cell_moment_muB": 3.0}, "HSE06": {"highest_filled": {"eV": -0.13, "share_near_the_defect": 0.15}, "lowest_empty": {"eV": 1.18, "share_near_the_defect": 0.36}, "cell_moment_muB": 3.0}}, "top_over_its_two_ends_eV": {"r²SCAN": [0.23, 0.23]}, "top_over_the_lowest_form_eV": {"r²SCAN": 0.61}}], "lowest_route_in_any_direction": {"hops_in_a_repeat": 2, "repeat_A": 3.85, "highest_hop": 1, "migration_barrier_eV": {"r²SCAN": 0.61, "HSE06": 0.64, "DD-PBE0": 0.6, "PBEsol": 0.67}}}], "at_the_boundary": [{"defect": "Fe as an interstitial", "searched": {"PET-MAD": {"starts": 65, "forms": 4, "paths": 33}, "r²SCAN": {"forms": 8, "paths": 7, "further_tops_looked_at": 5}}, "forms": [{"form": "A", "Fe": {"height_A": 0.0, "neighbours_A": {"Si": [2.21, 2.21, 2.53, 2.53, 2.53, 2.53, 2.56, 2.56]}, "next_atom_beyond_those_A": 4.29, "Voronoi_volume_A3": 15.2, "Bader_charge_e": 0.12, "moment_muB": 2.27}, "levels": {"r²SCAN": {"highest_filled": {"eV": -0.16, "share_near_the_defect": 0.04}, "lowest_empty": {"eV": 0.36, "share_near_the_defect": 0.68}, "cell_moment_muB": 3.0}, "HSE06": {"highest_filled": {"eV": -0.16, "share_near_the_defect": 0.03}, "lowest_empty": {"eV": 1.07, "share_near_the_defect": 0.47}, "cell_moment_muB": 3.0}}, "over_the_lowest_form_eV": {"r²SCAN": 0.0}}, {"form": "B", "Fe": {"height_A": 2.77, "neighbours_A": {"Si": [2.4, 2.42, 2.42, 2.44, 2.64, 2.71, 2.71, 2.79, 2.79, 2.83]}, "next_atom_beyond_those_A": 4.44, "Voronoi_volume_A3": 15.1, "Bader_charge_e": 0.4, "moment_muB": 2.47}, "levels": {"r²SCAN": {"highest_filled": {"eV": -0.17, "share_near_the_defect": 0.07}, "lowest_empty": {"eV": 0.31, "share_near_the_defect": 0.72}, "cell_moment_muB": 3.0}, "HSE06": {"highest_filled": {"eV": -0.17, "share_near_the_defect": 0.02}, "lowest_empty": {"eV": 1.06, "share_near_the_defect": 0.47}, "cell_moment_muB": 3.0}}, "over_the_lowest_form_eV": {"r²SCAN": 0.06}}, {"form": "C", "Fe": {"height_A": 3.56, "neighbours_A": {"Si": [2.41, 2.41, 2.42, 2.44, 2.68, 2.68, 2.69, 2.79, 2.8, 2.8]}, "next_atom_beyond_those_A": 4.48, "Voronoi_volume_A3": 15.1, "Bader_charge_e": 0.4, "moment_muB": 2.47}, "levels": {"r²SCAN": {"highest_filled": {"eV": -0.16, "share_near_the_defect": 0.08}, "lowest_empty": {"eV": 0.31, "share_near_the_defect": 0.72}, "cell_moment_muB": 3.0}}, "over_the_lowest_form_eV": {"r²SCAN": 0.06}}], "main_hops": [{"hop": 1, "between_forms": ["C", "B"], "atoms_that_move_A": [["Fe", 2.47]], "Fe_at_the_top": {"height_A": 3.2, "neighbours_A": {"Si": [2.28, 2.36, 2.38, 2.39, 2.42, 2.49]}, "next_atom_beyond_those_A": 3.08, "Voronoi_volume_A3": 15.7, "Bader_charge_e": 0.25, "moment_muB": 2.4}, "levels": {"r²SCAN": {"highest_filled": {"eV": -0.17, "share_near_the_defect": 0.18}, "lowest_empty": {"eV": 0.43, "share_near_the_defect": 0.7}, "cell_moment_muB": 3.0}, "HSE06": {"highest_filled": {"eV": -0.17, "share_near_the_defect": 0.06}, "lowest_empty": {"eV": 1.08, "share_near_the_defect": 0.47}, "cell_moment_muB": 3.0}}, "top_over_its_two_ends_eV": {"r²SCAN": [0.59, 0.6]}, "top_over_the_lowest_form_eV": {"r²SCAN": 0.65}}], "lowest_route_along_[1-10]": {"hops_in_a_repeat": 2, "repeat_A": {"[1-10]": 1.92, "[11-2]": 3.33}, "highest_hop": 1, "migration_barrier_eV": {"r²SCAN": 0.65, "HSE06": 0.62, "DD-PBE0": 0.63, "PBEsol": 0.83}}, "lowest_route_along_[11-2]": {"hops_in_a_repeat": 2, "repeat_A": {"[1-10]": 1.92, "[11-2]": 3.33}, "highest_hop": 1, "migration_barrier_eV": {"r²SCAN": 0.65, "HSE06": 0.62, "DD-PBE0": 0.63, "PBEsol": 0.83}}}], "result": {"in the perfect crystal": {"migration_barrier_eV": {"r²SCAN": 0.61, "HSE06": 0.64, "DD-PBE0": 0.6, "PBEsol": 0.67}}, "along [1-10]": {"migration_barrier_eV": {"r²SCAN": 0.65, "HSE06": 0.62, "DD-PBE0": 0.63, "PBEsol": 0.83}}, "along [11-2]": {"migration_barrier_eV": {"r²SCAN": 0.65, "HSE06": 0.62, "DD-PBE0": 0.63, "PBEsol": 0.83}}, "easiest_direction_less_the_perfect_crystal_eV": {"r²SCAN": 0.04, "HSE06": -0.02, "DD-PBE0": 0.02, "PBEsol": 0.16}, "agreement": "In PBEsol the migration barrier is higher along the boundary. In r²SCAN, HSE06 and DD-PBE0 the difference is within 0.05 eV of zero. They span 0.18 eV, or 112% of the largest. A charged cell gives no segregation energy, so this doesn't say whether the boundary carries more or less than the crystal. A barrier can be higher only because the defect is bound.", "log10_rates": {"about": "The common logarithm of (kT/h) exp(−E/kT), per second, with that migration barrier as E. The prefactor is assumed, and entropies and correlation are left out, so it may be off by a few powers of ten. It's for a defect that is already there.", "at_400_C": {"easiest direction": {"r²SCAN": 8.3, "HSE06": 8.5, "DD-PBE0": 8.4, "PBEsol": 6.9, "spread": 1.6}, "perfect crystal": {"r²SCAN": 8.6, "HSE06": 8.4, "DD-PBE0": 8.7, "PBEsol": 8.1, "spread": 0.6}}, "at_1000_C": {"easiest direction": {"r²SCAN": 10.9, "HSE06": 11.0, "DD-PBE0": 10.9, "PBEsol": 10.1, "spread": 0.9}, "perfect crystal": {"r²SCAN": 11.0, "HSE06": 10.9, "DD-PBE0": 11.0, "PBEsol": 10.8, "spread": 0.2}}}}, "structures": {"of": "Fe as an interstitial, at the boundary, relaxed in r²SCAN", "cell_A": [[11.549, 0.0, 0.0], [5.7745, 10.0017, 0.0], [0.0, 0.0, 31.4711]], "boundary_at_z_A": 15.74, "symbols": "Si Si Si Si Si Si Si Si Si Si Si Si Si Si Si Si Si Si Si Si Si Si Si Si Si Si Si Si Si Si Si Si Si Si Si Si Si Si Si Si Si Si Si Si Si Si Si Si Si Si Si Si Si Si Si Si Si Si Si Si Si Si Si Si Si Si Si Si Si Si Si Si Si Si Si Si Si Si Si Si Si Si Si Si Si Si Si Si Si Si Si Si Si Si Si Si Si Si Si Si Si Si Si Si Si Si Si Si Si Si Si Si Si Si Si Si Si Si Si Si Si Si Si Si Si Si Si Si Si Si Si Si Si Si Si Si Si Si Si Si Si Si Si Si Si Si Si Si Si Si Si Si Si Si Si Si Si Si Si Si Si Si Si Si Si Si Si Si Si Si Si Si Si Si Si Si Si Si Si Si Fe", "lowest_form_A": [[3.85, 1.11, 1.19], [1.92, 0.0, 1.98], [1.92, 0.0, 29.49], [3.85, 1.11, 30.28], [5.77, 4.44, 1.19], [3.85, 3.33, 1.98], [3.85, 3.33, 29.49], [5.77, 4.44, 30.28], [7.7, 7.78, 1.19], [5.77, 6.67, 1.98], [5.77, 6.67, 29.49], [7.7, 7.78, 30.28], [7.7, 1.11, 1.19], [5.77, 0.0, 1.98], [5.77, 0.0, 29.49], [7.7, 1.11, 30.28], [9.62, 4.44, 1.19], [7.7, 3.33, 1.98], [7.7, 3.33, 29.49], [9.62, 4.44, 30.28], [11.55, 7.78, 1.19], [9.62, 6.67, 1.98], [9.62, 6.67, 29.49], [11.55, 7.78, 30.28], [11.55, 1.11, 1.19], [9.62, 0.0, 1.98], [9.62, 0.0, 29.49], [11.55, 1.11, 30.28], [13.47, 4.44, 1.19], [11.55, 3.33, 1.98], [11.55, 3.33, 29.49], [13.47, 4.44, 30.28], [15.4, 7.78, 1.19], [13.47, 6.67, 1.98], [13.47, 6.67, 29.49], [15.4, 7.78, 30.28], [1.92, 0.0, 4.33], [1.92, 2.22, 5.11], [1.92, 2.23, 7.46], [3.86, 1.12, 8.23], [3.88, 1.13, 10.58], [1.92, -0.0, 11.22], [1.92, -0.0, 13.53], [1.92, 2.21, 14.54], [1.92, 2.21, 16.93], [1.92, -0.0, 17.94], [1.92, -0.0, 20.25], [3.88, 1.13, 20.89], [3.86, 1.12, 23.24], [1.92, 2.23, 24.01], [1.92, 2.22, 26.36], [1.92, 0.0, 27.14], [3.85, 3.34, 4.33], [3.85, 5.56, 5.11], [3.85, 5.56, 7.47], [5.77, 4.45, 8.26], [5.77, 4.44, 10.61], [3.84, 3.34, 11.4], [3.85, 3.32, 13.76], [3.84, 5.55, 14.55], [3.84, 5.55, 16.92], [3.85, 3.32, 17.71], [3.84, 3.34, 20.07], [5.77, 4.44, 20.86], [5.77, 4.45, 23.22], [3.85, 5.56, 24.0], [3.85, 5.56, 26.36], [3.85, 3.34, 27.14], [5.77, 6.67, 4.33], [5.77, 8.89, 5.11], [5.77, 8.89, 7.46], [7.7, 7.77, 8.23], [7.7, 7.74, 10.58], [5.77, 6.67, 11.4], [5.78, 6.66, 13.76], [5.75, 8.89, 14.53], [5.75, 8.89, 16.94], [5.78, 6.66, 17.71], [5.77, 6.67, 20.07], [7.7, 7.74, 20.89], [7.7, 7.77, 23.24], [5.77, 8.89, 24.01], [5.77, 8.89, 26.36], [5.77, 6.67, 27.14], [5.78, 0.0, 4.33], [5.78, 2.22, 5.11], [5.78, 2.23, 7.46], [7.7, 1.11, 8.25], [7.7, 1.12, 10.6], [5.78, -0.0, 11.39], [5.78, 0.01, 13.74], [5.78, 2.22, 14.55], [5.78, 2.22, 16.92], [5.78, 0.01, 17.73], [5.78, -0.0, 20.08], [7.7, 1.12, 20.87], [7.7, 1.11, 23.22], [5.78, 2.23, 24.01], [5.78, 2.22, 26.37], [5.78, 0.0, 27.14], [7.7, 3.33, 4.32], [7.7, 5.55, 5.11], [7.7, 5.55, 7.46], [9.62, 4.45, 8.25], [9.62, 4.44, 10.61], [7.7, 3.33, 11.4], [7.7, 3.33, 13.75], [7.7, 5.55, 14.55], [7.7, 5.55, 16.92], [7.7, 3.33, 17.72], [7.7, 3.33, 20.08], [9.62, 4.44, 20.86], [9.62, 4.45, 23.22], [7.7, 5.55, 24.01], [7.7, 5.55, 26.36], [7.7, 3.33, 27.15], [9.62, 6.67, 4.33], [9.62, 8.89, 5.11], [9.63, 8.89, 7.46], [11.55, 7.78, 8.25], [11.55, 7.78, 10.61], [9.63, 6.67, 11.4], [9.62, 6.65, 13.76], [9.65, 8.88, 14.53], [9.65, 8.88, 16.94], [9.62, 6.65, 17.71], [9.63, 6.67, 20.07], [11.55, 7.78, 20.86], [11.55, 7.78, 23.22], [9.63, 8.89, 24.01], [9.62, 8.89, 26.36], [9.62, 6.67, 27.14], [9.62, 0.0, 4.33], [9.62, 2.22, 5.11], [9.62, 2.23, 7.46], [11.54, 1.12, 8.23], [11.52, 1.13, 10.58], [9.62, -0.0, 11.39], [9.61, 0.01, 13.74], [9.62, 2.22, 14.55], [9.62, 2.22, 16.92], [9.61, 0.01, 17.73], [9.62, -0.0, 20.08], [11.52, 1.13, 20.89], [11.54, 1.12, 23.24], [9.62, 2.23, 24.01], [9.62, 2.22, 26.37], [9.62, 0.0, 27.14], [11.55, 3.34, 4.33], [11.55, 5.56, 5.11], [11.55, 5.56, 7.47], [13.47, 4.44, 8.25], [13.47, 4.45, 10.61], [11.55, 3.34, 11.4], [11.54, 3.32, 13.76], [11.55, 5.55, 14.55], [11.55, 5.55, 16.92], [11.54, 3.32, 17.71], [11.55, 3.34, 20.07], [13.47, 4.45, 20.86], [13.47, 4.44, 23.22], [11.55, 5.56, 24.0], [11.55, 5.56, 26.36], [11.55, 3.34, 27.14], [13.47, 6.67, 4.33], [13.47, 8.89, 5.11], [13.47, 8.89, 7.47], [15.4, 7.78, 8.25], [15.39, 7.78, 10.61], [13.47, 6.67, 11.4], [13.47, 6.66, 13.75], [13.47, 8.88, 14.55], [13.47, 8.88, 16.92], [13.47, 6.66, 17.72], [13.47, 6.67, 20.07], [15.39, 7.78, 20.86], [15.4, 7.78, 23.22], [13.47, 8.89, 24.0], [13.47, 8.89, 26.36], [13.47, 6.67, 27.14], [1.92, -0.05, 15.74]], "top_of_the_easiest_route_A": [[3.85, 1.11, 1.19], [1.92, 0.0, 1.98], [1.92, 0.0, 29.49], [3.85, 1.11, 30.28], [5.77, 4.44, 1.19], [3.85, 3.33, 1.98], [3.85, 3.33, 29.49], [5.77, 4.44, 30.28], [7.7, 7.78, 1.19], [5.77, 6.67, 1.98], [5.77, 6.67, 29.49], [7.7, 7.78, 30.28], [7.7, 1.11, 1.19], [5.77, 0.0, 1.98], [5.77, 0.0, 29.49], [7.7, 1.11, 30.28], [9.62, 4.44, 1.19], [7.7, 3.33, 1.98], [7.7, 3.33, 29.49], [9.62, 4.44, 30.28], [11.55, 7.78, 1.19], [9.62, 6.67, 1.98], [9.62, 6.67, 29.49], [11.55, 7.78, 30.28], [11.55, 1.11, 1.19], [9.62, 0.0, 1.98], [9.62, 0.0, 29.49], [11.55, 1.11, 30.28], [13.47, 4.44, 1.19], [11.55, 3.33, 1.98], [11.55, 3.33, 29.49], [13.47, 4.44, 30.28], [15.4, 7.78, 1.19], [13.47, 6.67, 1.98], [13.47, 6.67, 29.49], [15.4, 7.78, 30.28], [1.92, -0.0, 4.33], [1.92, 2.22, 5.11], [1.92, 2.21, 7.46], [3.85, 1.12, 8.26], [3.85, 1.14, 10.62], [1.93, 0.04, 11.42], [1.92, -0.0, 13.77], [1.9, 2.21, 14.56], [1.92, 2.23, 16.94], [1.93, 0.01, 17.73], [1.92, 0.0, 20.08], [3.85, 1.11, 20.87], [3.85, 1.11, 23.22], [1.92, 2.22, 24.0], [1.92, 2.22, 26.36], [1.92, 0.0, 27.14], [3.85, 3.33, 4.33], [3.85, 5.55, 5.11], [3.85, 5.54, 7.46], [5.78, 4.43, 8.23], [5.8, 4.44, 10.58], [3.85, 3.38, 11.4], [3.82, 3.32, 13.77], [3.8, 5.49, 14.69], [3.86, 5.58, 17.03], [3.85, 3.33, 17.74], [3.85, 3.34, 20.09], [5.78, 4.45, 20.87], [5.78, 4.45, 23.22], [3.85, 5.56, 24.0], [3.85, 5.56, 26.36], [3.85, 3.34, 27.14], [5.77, 6.66, 4.33], [5.77, 8.89, 5.12], [5.77, 8.88, 7.48], [7.71, 7.78, 8.24], [7.78, 7.84, 10.6], [5.9, 6.68, 11.32], [5.84, 6.68, 13.78], [5.77, 8.9, 14.56], [5.78, 8.9, 16.94], [5.8, 6.69, 17.75], [5.78, 6.68, 20.1], [7.7, 7.79, 20.87], [7.7, 7.78, 23.23], [5.78, 8.89, 24.01], [5.77, 8.89, 26.36], [5.77, 6.67, 27.14], [5.78, -0.0, 4.33], [5.78, 2.22, 5.11], [5.78, 2.21, 7.46], [7.7, 1.11, 8.26], [7.7, 1.12, 10.61], [5.77, 0.04, 11.42], [5.76, 0.02, 13.77], [5.77, 2.24, 14.56], [5.77, 2.23, 16.94], [5.77, 0.01, 17.73], [5.77, 0.01, 20.08], [7.7, 1.11, 20.87], [7.7, 1.11, 23.22], [5.78, 2.22, 24.0], [5.78, 2.22, 26.36], [5.78, 0.0, 27.14], [7.7, 3.33, 4.33], [7.7, 5.56, 5.11], [7.7, 5.56, 7.47], [9.62, 4.44, 8.26], [9.63, 4.45, 10.61], [7.71, 3.34, 11.41], [7.7, 3.33, 13.76], [7.72, 5.53, 14.57], [7.71, 5.56, 16.95], [7.7, 3.33, 17.73], [7.7, 3.34, 20.08], [9.62, 4.45, 20.87], [9.62, 4.45, 23.22], [7.7, 5.56, 24.0], [7.7, 5.56, 26.36], [7.7, 3.34, 27.14], [9.62, 6.67, 4.33], [9.63, 8.89, 5.11], [9.63, 8.9, 7.46], [11.55, 7.78, 8.25], [11.54, 7.83, 10.6], [9.65, 6.67, 11.42], [9.63, 6.67, 13.77], [9.62, 8.89, 14.57], [9.62, 8.9, 16.94], [9.63, 6.67, 17.73], [9.62, 6.67, 20.09], [11.55, 7.79, 20.87], [11.55, 7.78, 23.23], [9.62, 8.89, 24.01], [9.62, 8.89, 26.36], [9.62, 6.67, 27.14], [9.62, 0.0, 4.33], [9.62, 2.22, 5.11], [9.62, 2.22, 7.47], [11.54, 1.11, 8.26], [11.54, 1.1, 10.61], [9.62, -0.0, 11.41], [9.62, -0.01, 13.76], [9.62, 2.22, 14.56], [9.62, 2.22, 16.93], [9.62, 0.0, 17.73], [9.62, 0.0, 20.08], [11.55, 1.11, 20.87], [11.55, 1.11, 23.22], [9.62, 2.22, 24.0], [9.62, 2.22, 26.36], [9.62, 0.0, 27.14], [11.55, 3.33, 4.33], [11.55, 5.56, 5.11], [11.54, 5.56, 7.47], [13.46, 4.43, 8.23], [13.44, 4.42, 10.58], [11.53, 3.32, 11.41], [11.54, 3.32, 13.76], [11.53, 5.53, 14.57], [11.55, 5.55, 16.94], [11.55, 3.33, 17.73], [11.55, 3.34, 20.08], [13.47, 4.45, 20.87], [13.47, 4.45, 23.22], [11.55, 5.56, 24.0], [11.55, 5.56, 26.36], [11.55, 3.34, 27.14], [13.47, 6.67, 4.33], [13.48, 8.89, 5.11], [13.47, 8.89, 7.47], [15.39, 7.76, 8.24], [15.43, 7.79, 10.59], [13.39, 6.63, 11.37], [13.42, 6.7, 13.8], [13.45, 8.92, 14.56], [13.47, 8.9, 16.94], [13.46, 6.68, 17.74], [13.47, 6.68, 20.09], [15.4, 7.78, 20.87], [15.4, 7.78, 23.22], [13.47, 8.89, 24.0], [13.47, 8.89, 26.36], [13.47, 6.67, 27.14], [3.88, 6.24, 12.54]]}, "run_times": ["search for forms and paths on the learned potential PET-MAD (181 atoms): 587 s on 16 vCPUs (Intel Xeon 6975P-C).", "r²SCAN relaxations of forms, paths and saddles in the DFT code, 29 runs (181 atoms): 16 to 196 s each on one H100.", "search for forms and paths on the learned potential PET-MAD, 19 runs (181 to 217 atoms): 1 to 1,053 s each on 8 vCPUs (AMD EPYC 9755).", "r²SCAN single point, with a search for lower electronic states, in the DFT code, 8 runs (181 to 217 atoms): 17 to 53 s each on one H100.", "HSE06 stresses of the perfect crystal, for its lattice, in the DFT code (2 atoms): 7 s on 16 vCPUs (AMD EPYC).", "HSE06 single point, with a search for lower electronic states, in the DFT code, 7 runs (180 to 217 atoms): 27 to 116 s each on one H100.", "r²SCAN electronic permittivity of the perfect crystal (2 atoms): 3 s on 16 vCPUs (AMD EPYC).", "DD-PBE0 stresses of the perfect crystal, for its lattice, in the DFT code (2 atoms): 12 s on 16 vCPUs (AMD EPYC).", "DD-PBE0 single point, with a search for lower electronic states, in the DFT code, 6 runs (180 to 217 atoms): 28 to 67 s each on one H100.", "PBEsol stresses of the perfect crystal, for its lattice, in the DFT code (2 atoms): 3 s on 16 vCPUs (AMD EPYC).", "PBEsol single point, with a search for lower electronic states, in the DFT code, 4 runs (180 to 181 atoms): 339 to 1,546 s each on 8 vCPUs (AMD EPYC 9755).", "r²SCAN single point, with a search for lower electronic states, in the DFT code (180 atoms): 17 s on one H200.", "r²SCAN band edges of the perfect crystal (2 atoms): 3 s on 16 vCPUs (AMD EPYC).", "HSE06 band edges of the perfect crystal (2 atoms): 5 s on 16 vCPUs (AMD EPYC).", "DD-PBE0 band edges of the perfect crystal (2 atoms): 5 s on 16 vCPUs (AMD EPYC).", "PBEsol band edges of the perfect crystal (2 atoms): 4 s on 16 vCPUs (AMD EPYC).", "r²SCAN relaxations of forms, paths and saddles in the DFT code, 19 runs (217 atoms): 508 to 10,644 s each on 16 vCPUs (AMD EPYC 9755, Intel Xeon 6975P-C).", "PBEsol single point, with a search for lower electronic states, in the DFT code, 3 runs (216 to 217 atoms): 12 to 23 s each on one H100.", "DD-PBE0 single point, with a search for lower electronic states, in the DFT code (216 atoms): 41 s on one H200."]}